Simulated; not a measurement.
{"formula": "BaB4Se7", "space_group": "Pmn2_1", "property": "phonon spectrum", "method": {"name": "harmonic phonons by finite displacements in r²SCAN", "program": "The DFT code for the forces and phonopy 4.13 for the interpolation, with our own scripts for the force constants and sums", "known_error": "In our tests of r²SCAN on insulators without moments, the highest optical frequency at Γ, without any longitudinal shift, was typically 1.3% from the measured one (91 crystals) and the entropy at 298 K 1.2% (62), with nine in ten within about 6 and 4%, but one soft polar mode was 30% too low."}, "notes": ["The force constants are from frozen waves at 8 distinct wavevectors, on a superlattice that is at least 11 Å across.", "The LO–TO splitting is from Born charges and ε∞ found by perturbation theory with r²SCAN.", "The sums over the modes are given whether or not the crystal survives to each temperature, and leave out anharmonicity and thermal expansion.", "An instability between the calculated wavevectors could be missed, as could a weak one to a uniform strain.", "The Debye temperature is that of a Debye spectrum with the same mean frequency, and can lie far from the usual one, which rests on the sound waves.", "The dispersion's lines are in the reciprocal axes of the conventional cell, and run from Γ up to the wave that doubles the primitive cell. A point with * is interpolated, which is least sure for the lowest branches, and can make a real mode imaginary. At ζ = 0 the longitudinal modes have their shift for that direction.", "Wavevectors q are in the reciprocal axes of the conventional cell.", "The remaining notes are on the crystal's structure and ground state.", "The gap in r²SCAN is typically 20 to 30% too narrow, by our tests."], "values": {"has_imaginary_modes": false, "highest_frequency_cm-1": 686, "optical_frequencies_at_gamma_cm-1": [51, 52, 61, 63, 67, 69, 78, 79, 88, 91, 94, 95, 101, 107, 109, 117, 127, 128, 135, 139, 140, 149, 150, 157, 157, 165, 167, 171, 177, 190, 193, 200, 203, 206, 208, 214, 223, 224, 230, 236, 237, 247, 248, 248, 250, 469, 470, 472, 481, 517, 525, 527, 544, 544, 546, 566, 569, 572, 576, 579, 585, 593, 597, 600, 612, 653, 655, 657, 672], "frequencies_at_zone_boundary_cm-1": {"q = (1/2, 0, 0)": [34, 34, 34, 34, 49, 49, 57, 57, 73, 73, 90, 90, 95, 95, 101, 101, 112, 112, 118, 118, 128, 128, 141, 141, 151, 151, 160, 160, 164, 164, 171, 171, 194, 194, 201, 201, 208, 208, 218, 218, 225, 225, 236, 236, 248, 248, 250, 250, 470, 470, 477, 477, 521, 521, 539, 539, 548, 548, 568, 568, 573, 573, 581, 581, 599, 599, 604, 604, 656, 656, 671, 671], "q = (0, 0, 1/2)": [53, 53, 58, 58, 71, 71, 75, 75, 81, 81, 98, 98, 99, 99, 106, 106, 107, 107, 128, 128, 131, 131, 140, 140, 151, 151, 156, 156, 161, 161, 164, 164, 173, 173, 190, 190, 202, 202, 211, 211, 224, 224, 226, 226, 257, 257, 259, 259, 458, 458, 468, 468, 528, 528, 544, 544, 549, 549, 583, 583, 585, 585, 590, 590, 599, 599, 615, 615, 665, 665, 669, 669], "q = (1/2, 0, 1/2)": [55, 55, 57, 57, 69, 69, 76, 76, 83, 83, 96, 96, 103, 103, 104, 104, 110, 110, 122, 122, 134, 134, 139, 139, 152, 152, 155, 155, 158, 158, 167, 167, 175, 175, 190, 190, 201, 201, 211, 211, 223, 223, 227, 227, 256, 256, 260, 260, 459, 459, 466, 466, 530, 530, 538, 538, 552, 552, 583, 583, 585, 585, 591, 591, 599, 599, 614, 614, 666, 666, 669, 669], "q = (1/2, 1/2, 0)": [56, 56, 59, 59, 68, 68, 72, 72, 80, 80, 99, 99, 102, 102, 107, 107, 117, 117, 123, 123, 129, 129, 136, 136, 137, 137, 150, 150, 160, 160, 173, 173, 182, 182, 194, 194, 203, 203, 215, 215, 219, 219, 239, 239, 245, 245, 250, 250, 459, 459, 469, 469, 520, 520, 538, 538, 562, 562, 569, 569, 583, 583, 590, 590, 597, 597, 599, 599, 658, 658, 684, 684], "q = (0, 1/2, 0)": [56, 56, 57, 63, 63, 72, 72, 74, 78, 79, 94, 94, 104, 105, 106, 109, 115, 118, 125, 126, 128, 134, 134, 137, 139, 141, 148, 151, 157, 161, 171, 172, 175, 188, 195, 195, 200, 207, 212, 215, 218, 225, 234, 241, 244, 245, 250, 250, 456, 462, 469, 469, 514, 528, 535, 538, 557, 560, 577, 579, 579, 580, 584, 588, 596, 598, 599, 604, 658, 659, 682, 685], "q = (0, 1/2, 1/2)": [58, 58, 60, 60, 74, 74, 88, 88, 92, 92, 107, 107, 110, 110, 114, 114, 120, 120, 131, 131, 134, 134, 143, 143, 144, 144, 158, 158, 160, 160, 167, 167, 168, 168, 174, 174, 185, 185, 185, 185, 229, 229, 239, 239, 251, 251, 254, 254, 453, 453, 460, 460, 520, 520, 537, 537, 540, 540, 573, 573, 588, 588, 602, 602, 607, 607, 628, 628, 680, 680, 684, 684], "q = (1/2, 1/2, 1/2)": [58, 58, 60, 60, 72, 72, 86, 86, 98, 98, 101, 101, 111, 111, 115, 115, 121, 121, 131, 131, 138, 138, 142, 142, 146, 146, 156, 156, 158, 158, 163, 163, 170, 170, 176, 176, 181, 181, 188, 188, 228, 228, 241, 241, 250, 250, 254, 254, 455, 455, 458, 458, 520, 520, 536, 536, 542, 542, 575, 575, 582, 582, 602, 602, 610, 610, 627, 627, 679, 679, 684, 684]}, "dispersion_cm-1": {"(ζ, 0, 0)": {"ζ = 0": [0, 0, 0, 51, 52, 61, 64, 67, 69, 78, 88, 90, 91, 94, 95, 101, 109, 109, 117, 127, 128, 135, 139, 140, 149, 150, 157, 157, 165, 167, 171, 177, 190, 193, 200, 203, 206, 208, 214, 223, 224, 230, 236, 237, 247, 248, 248, 250, 469, 470, 473, 481, 517, 525, 534, 544, 546, 547, 566, 569, 572, 576, 582, 585, 593, 597, 600, 612, 655, 657, 669, 672], "ζ = 1/4*": [17, 18, 26, 47, 48, 57, 58, 69, 71, 72, 90, 90, 91, 94, 97, 106, 108, 110, 116, 124, 128, 132, 140, 141, 150, 151, 157, 158, 166, 167, 168, 175, 192, 194, 201, 202, 207, 208, 215, 222, 224, 228, 236, 237, 247, 248, 249, 250, 469, 470, 475, 480, 518, 524, 535, 542, 547, 547, 566, 570, 572, 574, 581, 584, 597, 598, 599, 610, 655, 657, 670, 672], "ζ = 1/2": [34, 34, 34, 34, 49, 49, 57, 57, 73, 73, 90, 90, 95, 95, 101, 101, 112, 112, 118, 118, 128, 128, 141, 141, 151, 151, 160, 160, 164, 164, 171, 171, 194, 194, 201, 201, 208, 208, 218, 218, 225, 225, 236, 236, 248, 248, 250, 250, 470, 470, 477, 477, 521, 521, 539, 539, 548, 548, 568, 568, 573, 573, 581, 581, 599, 599, 604, 604, 656, 656, 671, 671]}, "(0, ζ, 0)": {"ζ = 0": [0, 0, 0, 51, 54, 61, 63, 69, 72, 78, 79, 88, 91, 94, 97, 101, 107, 109, 120, 127, 128, 135, 139, 140, 149, 150, 157, 159, 165, 168, 171, 177, 190, 193, 200, 203, 206, 208, 214, 223, 224, 230, 235, 237, 247, 248, 248, 250, 469, 470, 472, 483, 517, 525, 527, 544, 544, 548, 569, 572, 576, 579, 581, 585, 593, 600, 605, 613, 653, 655, 657, 672], "ζ = 1/4*": [34, 38, 55, 59, 62, 63, 66, 71, 74, 75, 87, 90, 94, 97, 105, 107, 110, 113, 119, 128, 129, 129, 134, 140, 145, 146, 152, 157, 162, 163, 170, 174, 186, 190, 200, 201, 204, 208, 214, 217, 221, 228, 233, 238, 246, 246, 250, 250, 461, 465, 472, 476, 515, 526, 532, 543, 553, 562, 567, 572, 579, 579, 583, 584, 593, 599, 602, 608, 655, 658, 671, 679], "ζ = 1/2": [56, 56, 57, 63, 63, 72, 72, 74, 78, 79, 94, 94, 104, 105, 106, 109, 115, 118, 125, 126, 128, 134, 134, 137, 139, 141, 148, 151, 157, 161, 171, 172, 175, 188, 195, 195, 200, 207, 212, 215, 218, 225, 234, 241, 244, 245, 250, 250, 456, 462, 469, 469, 514, 528, 535, 538, 557, 560, 577, 579, 579, 580, 584, 588, 596, 598, 599, 604, 658, 659, 682, 685]}, "(0, 0, ζ)": {"ζ = 0": [0, 0, 0, 52, 52, 61, 63, 67, 75, 78, 79, 88, 91, 94, 95, 101, 107, 110, 117, 128, 128, 135, 140, 140, 149, 150, 157, 157, 165, 167, 171, 177, 191, 193, 200, 203, 206, 208, 214, 223, 224, 230, 235, 237, 247, 248, 248, 250, 469, 472, 479, 481, 517, 527, 529, 544, 544, 546, 566, 569, 573, 579, 585, 589, 594, 597, 600, 612, 653, 655, 657, 672], "ζ = 1/4*": [35, 38, 53, 59, 62, 65, 68, 70, 78, 80, 89, 91, 93, 96, 103, 107, 108, 111, 117, 121, 123, 133, 139, 140, 148, 149, 153, 156, 166, 168, 173, 175, 185, 187, 191, 203, 203, 205, 210, 211, 220, 220, 237, 238, 249, 252, 256, 256, 461, 465, 472, 473, 521, 529, 535, 543, 556, 558, 572, 574, 579, 581, 589, 590, 590, 601, 603, 614, 659, 660, 661, 672], "ζ = 1/2": [53, 53, 58, 58, 71, 71, 75, 75, 81, 81, 98, 98, 99, 99, 106, 106, 107, 107, 128, 128, 131, 131, 140, 140, 151, 151, 156, 156, 161, 161, 164, 164, 173, 173, 190, 190, 202, 202, 211, 211, 224, 224, 226, 226, 257, 257, 259, 259, 458, 458, 468, 468, 528, 528, 544, 544, 549, 549, 583, 583, 585, 585, 590, 590, 599, 599, 615, 615, 665, 665, 669, 669]}}, "density_of_states": {"bin_width_cm-1": 40, "percent_of_modes": [1, 11, 14, 14, 12, 10, 6, 0, 0, 0, 0, 6, 1, 7, 10, 4, 5, 1]}, "mean_frequency_cm-1": 288, "mean_frequency_by_element_cm-1": {"Ba": 74, "B": 543, "Se": 172}, "debye_temperature_of_the_mean_frequency_K": 552, "widest_gap_cm-1": 188, "branch_groups": [{"branches": 48, "range_cm-1": [0, 260], "kinetic_energy_percent": {"Se": 84, "Ba": 12}}, {"branches": 4, "range_cm-1": [448, 483], "kinetic_energy_percent": {"B": 92}}, {"branches": 16, "range_cm-1": [512, 628], "kinetic_energy_percent": {"B": 94}}, {"branches": 4, "range_cm-1": [652, 686], "kinetic_energy_percent": {"B": 94}}], "zero_point_energy_meV_per_atom": 53.5, "vibrational_free_energy_meV_per_atom": {"50 K": 53, "100 K": 50, "200 K": 35, "298 K": 12, "600 K": -98, "1000 K": -301}, "vibrational_entropy_J_per_K_mol_atoms": {"50 K": 2.9, "100 K": 9.0, "200 K": 19.1, "298 K": 26.7, "600 K": 42.2, "1000 K": 54.5}, "isochoric_heat_capacity_J_per_K_mol_atoms": {"50 K": 5.8, "100 K": 11.7, "200 K": 17.4, "298 K": 20.5, "600 K": 23.6, "1000 K": 24.4}, "isochoric_specific_heat_at_298_K_J_per_g_K": 0.335, "mean_on_site_force_constant_N_per_m": {"Ba": 50, "B": 197, "Se": 180}, "rms_displacement_along_one_axis_at_298_K_Å": {"Ba": 0.112, "B": 0.084, "Se": 0.082}, "rms_displacement_along_one_axis_at_0_K_Å": {"Ba": 0.043, "B": 0.059, "Se": 0.04}, "rms_displacement_by_axis_at_298_K_Å": {"Ba": {"a": 0.115, "b": 0.109, "c": 0.112}, "B": {"a": 0.084, "b": 0.084, "c": 0.085}, "Se": {"a": 0.08, "b": 0.085, "c": 0.081}}}, "structure": {"cell": {"a": 14.147, "b": 5.915, "c": 5.705}, "sites": [["Ba", "2a", 0, 0.1944, 0], ["B", "4b", 0.1241, 0.6718, 0.3965], ["B", "4b", 0.248, 0.1753, 0.4169], ["Se", "2a", 0, 0.8192, 0.5163], ["Se", "4b", 0.1251, 0.3377, 0.495], ["Se", "4b", 0.1255, 0.7111, 0.0368], ["Se", "4b", 0.2414, 0.84, 0.5375]], "relaxed_in": "r²SCAN", "starting_structure": "a calculated one from the Alexandria database"}, "ground_state": {"method": "r²SCAN", "program": "dft", "energy_above_hull_meV_per_atom": 21, "magnetic_order": "none"}, "notes_on_the_results": {"notes": ["The optical frequencies at Γ are without the shift of the longitudinal modes, which takes none above the highest.", "The zone's boundary is listed only where a wave doubles the cell. The softest mode there has 67% of its kinetic energy on Se and 28% on Ba. Ba moves furthest."]}, "run_times": {"this_property": ["r²SCAN single point (24 atoms, 64 k-points): 1.8 min on 4 vCPUs (Intel Xeon).", "r²SCAN single point, 169 runs: from 12 s (24 atoms, 64 k-points) to 2.4 min (48 atoms, 32 k-points) on 16 vCPUs, summing to 2.4 h.", "r²SCAN DFPT permittivity and Born charges with their ground state (24 atoms, 32 k-points, further k-points of its own for the field's response): 3.2 min on 16 vCPUs (Intel Xeon).", "phonopy, phonon spectrum and thermal properties from given force constants (24 atoms): 4 s on 4 vCPUs (AMD EPYC).", "phonopy, phonon density of states from given force constants (24 atoms): 2 s on 4 vCPUs (AMD EPYC).", "phonopy, phonon dispersion from given force constants (24 atoms): 2 s on 4 vCPUs (AMD EPYC).", "Together these used 40 vCPU-hours."]}}